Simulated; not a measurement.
{"material": "amorphous SiO₂/largely crystalline HfO₂ with an oxide layer of 50% Ba and 50% La, at 3.6×10¹⁴ cations/cm²", "family": "thinner and thicker dipole layers between amorphous silica and largely crystalline hafnia", "design": {"dopant": "La", "codopant": "Ba", "share": 50, "cations": 4}, "added_cations_1e14_per_cm2": {"Ba": 1.81, "La": 1.81}, "method": "Learned potentials made this structure. NEP89 quenched the two films, and PET-MAD relaxed them, and then, with every mass set to 25 u, melted the middle of the stack at 5000 K, held it at 3200 K for 4.5 ps, cooled it to 1400 K in 9 ps and then to 100 K, and relaxed it. r²SCAN at 500 eV (PAW, Γ point, dipole correction) then relaxed it for up to 12 steps, towards 0.12 eV/Å. Atoms tagged 0 stayed where the potentials put them, and those tagged 2 moved as one body. The undoped stacks' and crystalline oxides' values were calculated beforehand in the DFT code, with the same PAW files. A threshold shift is the vacuum step of a blank, which is the same stack with a layer of HfO₂, less this stack's. The blank's layer has as many cations as this one. What HSE06 adds to the blank is taken from a blank with eight. No cell was tested for whether bonds still join the silica to the hafnia.", "check_against_measurements": "At this dose the method failed its check. With La, Al and Y, mean shifts from the blank were 0.165 V off, where predicting no shift gives 0.166, though the three came out in the measured order. From the stack with no layer, which wasn't the check's zero, they were 0.05 V off. The measured values were interpolated or scaled from other doses, and the other elements and quantities are unchecked at this one. No measured shift was compared for Ba. Measured with La alone, in other stacks: −55 mV for each 10¹⁴/cm² (Suarez-Segovia et al., IEEE Electron Device Letters), and −0.35 V from a cap of unknown dose (Sato et al., VLSI Symposium 2008).", "limits": "There is no silicon channel, gate metal or fixed charge, and the layer was put at the interface by hand. The potentials have no explicit long-range electrostatics. PET-MAD's energies favour large dipoles more than r²SCAN's do, so it probably exaggerates differences between layers. The slab's free faces can set its gap. The melt's height is fixed by an assumed volume for each oxide, which the added thickness mostly repeats.", "note": "This is one small glass. Its step scatters from glass to glass by 0.6 to 1.2 V, depending on the layer, so only the mean of many is a prediction. A state's shares are as the DFT code divides it among the atoms, and another division would give other shares.", "zero_of_the_shifts": "The blank only adds HfO₂ to HfO₂, which should shift nothing, yet its vacuum step lies 0.21 ± 0.05 V from that of the stack with no layer, for an unknown cause. So the zero of these shifts is unsure by about that much, and those from the blank were mostly more negative than the measured ones.", "threshold_shift_of_all_cells_V": {"mean": -0.642, "standard_error": 0.069, "cells": 128, "mean_from_the_stack_with_no_layer": -0.429}, "r2SCAN": {"vacuum_step_hafnia_less_silica_eV": -1.084, "slab_gap_eV": 4.176, "highest_filled_state_shares": {"Si": 0.05, "O": 0.93, "Hf": 0.0, "La": 0.0, "Ba": 0.02}, "lowest_empty_state_shares": {"Si": 0.0, "O": 0.42, "Hf": 0.56, "La": 0.01, "Ba": 0.01}, "threshold_shift_V": -0.359, "largest_force_left_eV_per_angstrom": 0.096, "dopants": {"Ba": {"effective_coordination_number": 4.51, "oxygen_bond_angstrom": 2.66, "share_of_its_oxygens_on_Si": 0.64, "share_of_its_oxygens_on_Hf": 0.55}, "La": {"effective_coordination_number": 4.01, "oxygen_bond_angstrom": 2.336, "share_of_its_oxygens_on_Si": 0.3, "share_of_its_oxygens_on_Hf": 0.7}}, "Si_O_Si_bridges": 45, "oxygens_on_one_Si": 6, "O_O_bonds": 0}, "structure_from_the_learned_potentials": {"cell_angstrom": [10.5, 10.5, 28.0], "elements": "Si O O O O O O Si O Si O O Si O Si Si O O O O O O O Si O Si Si Si O Si O O Si O Si O O O Si Si O O O O O O Si Si O O O O O O Si Si O O O O O Si Si O O O O Si O Si O Si Hf O O Hf O O Hf Hf Hf O O Hf O O Hf O O O O O O Hf Hf O O Hf O O O O O O O O Hf O O Hf O O Hf Hf O O Hf O O O O O O Hf O Hf O O O Hf O O O Hf Hf Hf Hf O O O O O Hf Hf La O O Ba La O Ba O O", "tags": "111010101010111010011001010101100011111010010110000111001101001101000001211112221112221121212212111211121112221221221211222121111212212121212222111111111", "positions_angstrom": [[4.383, 4.694, 14.149], [2.32, 10.203, 11.378], [4.386, 4.594, 18.5], [4.388, 4.452, 6.095], [2.51, 7.495, 11.668], [7.135, 4.186, 6.028], [2.038, 2.29, 11.796], [8.097, 5.47, 6.403], [6.584, 2.634, 12.274], [2.338, 1.19, 5.839], [6.322, 1.464, 9.806], [5.652, 2.505, 7.472], [5.542, 7.32, 9.681], [6.985, 6.584, 9.85], [9.029, 4.835, 11.545], [0.326, 8.301, 8.464], [8.047, 8.313, 11.756], [5.387, 7.601, 8.072], [7.51, 8.94, 7.006], [6.862, 0.077, 11.969], [3.943, 3.154, 14.08], [2.685, 3.723, 7.807], [7.8, 0.941, 7.596], [1.272, 3.547, 10.967], [9.202, 10.196, 5.45], [6.119, 1.416, 11.414], [0.176, 9.542, 5.782], [7.597, 5.23, 14.438], [9.549, 5.746, 5.702], [3.06, 1.13, 11.121], [9.665, 6.284, 11.158], [5.148, 8.707, 5.811], [6.307, 1.23, 8.244], [0.181, 9.492, 7.396], [1.674, 8.737, 11.06], [5.986, 5.098, 14.162], [9.505, 8.241, 9.416], [4.372, 6.337, 10.298], [7.368, 5.188, 9.141], [5.132, 10.328, 6.067], [8.404, 5.02, 13.015], [1.743, 5.409, 5.867], [5.978, 4.854, 8.309], [2.232, 4.861, 10.98], [0.517, 6.892, 7.674], [3.276, 1.606, 9.586], [3.255, 6.065, 11.449], [0.481, 6.482, 6.1], [0.49, 7.967, 5.314], [2.345, 2.781, 5.382], [3.814, 0.568, 5.522], [5.659, 8.637, 10.615], [1.597, 8.571, 9.442], [10.328, 3.821, 11.642], [2.765, 4.144, 6.237], [6.256, 7.944, 6.742], [8.033, 4.327, 10.354], [3.806, 5.654, 12.929], [8.501, 5.274, 7.979], [4.507, 1.107, 11.783], [6.557, 0.323, 5.404], [7.849, 10.387, 6.335], [6.554, 8.974, 11.984], [0.173, 8.66, 11.688], [1.267, 0.123, 5.21], [1.052, 2.881, 9.504], [5.297, 0.058, 7.693], [2.272, 2.344, 8.552], [1.971, 1.234, 7.423], [5.749, 4.013, 6.918], [7.004, 6.656, 6.123], [9.385, 7.881, 11.008], [9.991, 2.201, 22.355], [4.753, 0.142, 18.295], [7.026, 3.754, 18.998], [0.513, 5.67, 18.678], [9.657, 2.346, 17.099], [3.593, 3.95, 22.782], [2.15, 7.448, 21.26], [4.741, 5.698, 22.348], [3.043, 4.141, 17.183], [2.68, 0.294, 15.348], [3.865, 5.237, 15.599], [9.989, 5.7, 22.364], [5.991, 5.699, 20.763], [6.033, 0.448, 22.729], [0.513, 2.302, 18.654], [1.865, 3.926, 19.072], [8.841, 7.451, 22.79], [7.469, 9.242, 17.06], [8.844, 0.457, 22.79], [1.999, 0.712, 19.106], [8.842, 3.949, 22.785], [4.739, 9.196, 22.354], [0.601, 8.899, 18.685], [0.74, 9.194, 20.778], [10.043, 0.381, 15.312], [8.364, 3.911, 17.391], [1.662, 5.606, 17.032], [0.784, 3.952, 22.728], [4.953, 7.676, 17.936], [1.609, 7.957, 14.526], [9.807, 3.966, 18.973], [3.268, 9.197, 20.966], [7.174, 0.472, 19.163], [1.138, 4.2, 14.451], [1.028, 9.486, 15.526], [8.52, 2.201, 20.966], [0.784, 0.45, 22.728], [7.406, 7.45, 21.257], [9.604, 5.58, 17.059], [3.592, 7.448, 22.781], [9.991, 9.2, 22.365], [5.72, 5.976, 18.666], [8.519, 9.202, 20.979], [3.265, 5.699, 20.965], [8.83, 0.467, 16.952], [0.747, 2.199, 20.773], [4.396, 2.352, 17.177], [8.003, 3.952, 15.356], [0.739, 5.703, 20.776], [3.271, 2.197, 20.972], [6.033, 3.955, 22.729], [5.924, 2.031, 18.558], [3.593, 0.446, 22.785], [6.118, 9.201, 18.635], [7.203, 1.869, 16.997], [1.822, 2.386, 16.975], [7.239, 7.49, 19.134], [7.407, 0.451, 21.262], [1.816, 7.371, 19.203], [8.518, 5.702, 20.975], [6.032, 7.445, 22.724], [8.408, 7.296, 17.223], [7.404, 3.952, 21.256], [3.048, 0.724, 17.372], [4.739, 2.198, 22.361], [10.031, 0.244, 18.491], [5.993, 2.205, 20.778], [8.196, 6.624, 15.082], [0.783, 7.451, 22.738], [5.994, 9.194, 20.771], [2.155, 3.948, 21.256], [2.156, 0.447, 21.258], [0.312, 6.087, 14.991], [9.768, 7.378, 18.827], [2.011, 9.354, 17.274], [6.108, 1.833, 14.519], [1.584, 2.208, 14.307], [5.822, 8.581, 13.325], [4.318, 7.842, 15.096], [7.051, 5.698, 17.258], [10.09, 8.524, 16.648]]}, "structure_after_r2SCAN": {"cell_angstrom": [10.5, 10.5, 28.0], "elements": "Si O O O O O O Si O Si O O Si O Si Si O O O O O O O Si O Si Si Si O Si O O Si O Si O O O Si Si O O O O O O Si Si O O O O O O Si Si O O O O O Si Si O O O O Si O Si O Si Hf O O Hf O O Hf Hf Hf O O Hf O O Hf O O O O O O Hf Hf O O Hf O O O O O O O O Hf O O Hf O O Hf Hf O O Hf O O O O O O Hf O Hf O O O Hf O O O Hf Hf Hf Hf O O O O O Hf Hf La O O Ba La O Ba O O", "tags": "111010101010111010011001010101100011111010010110000111001101001101000001211112221112221121212212111211121112221221221211222121111212212121212222111111111", "positions_angstrom": [[4.441, 4.691, 14.08], [2.364, 10.203, 11.357], [4.442, 4.626, 18.368], [4.388, 4.452, 6.095], [2.523, 7.482, 11.628], [7.135, 4.186, 6.028], [2.071, 2.291, 11.778], [8.097, 5.47, 6.403], [6.61, 2.677, 12.212], [2.338, 1.19, 5.839], [6.34, 1.445, 9.8], [5.652, 2.505, 7.472], [5.562, 7.34, 9.676], [6.998, 6.59, 9.845], [9.086, 4.853, 11.494], [0.326, 8.301, 8.464], [8.088, 8.343, 11.742], [5.387, 7.601, 8.072], [7.51, 8.94, 7.006], [6.878, 0.096, 11.988], [3.978, 3.158, 14.066], [2.685, 3.723, 7.807], [7.8, 0.941, 7.596], [1.313, 3.547, 10.948], [9.202, 10.196, 5.45], [6.144, 1.428, 11.403], [0.176, 9.542, 5.782], [7.652, 5.216, 14.36], [9.549, 5.746, 5.702], [3.094, 1.136, 11.103], [9.719, 6.31, 11.128], [5.148, 8.707, 5.811], [6.307, 1.23, 8.244], [0.181, 9.492, 7.396], [1.705, 8.741, 11.038], [6.055, 5.064, 14.061], [9.507, 8.26, 9.407], [4.39, 6.358, 10.259], [7.37, 5.193, 9.139], [5.132, 10.328, 6.067], [8.478, 5.032, 12.958], [1.743, 5.409, 5.867], [5.978, 4.854, 8.309], [2.274, 4.854, 10.922], [0.517, 6.892, 7.674], [3.298, 1.621, 9.572], [3.284, 6.063, 11.404], [0.481, 6.482, 6.1], [0.49, 7.967, 5.314], [2.345, 2.781, 5.382], [3.814, 0.568, 5.522], [5.705, 8.664, 10.593], [1.606, 8.577, 9.424], [10.372, 3.835, 11.603], [2.765, 4.144, 6.237], [6.256, 7.944, 6.742], [8.069, 4.339, 10.331], [3.863, 5.641, 12.859], [8.501, 5.274, 7.979], [4.536, 1.115, 11.768], [6.557, 0.323, 5.404], [7.849, 10.387, 6.335], [6.59, 8.986, 11.969], [0.204, 8.692, 11.67], [1.267, 0.123, 5.21], [1.054, 2.864, 9.498], [5.297, 0.058, 7.693], [2.272, 2.344, 8.552], [1.971, 1.234, 7.423], [5.749, 4.013, 6.918], [7.004, 6.656, 6.123], [9.419, 7.906, 10.995], [10.08, 2.172, 22.206], [4.883, 0.091, 18.031], [7.099, 3.733, 18.862], [0.599, 5.642, 18.532], [9.766, 2.332, 16.943], [3.683, 3.92, 22.633], [2.24, 7.419, 21.111], [4.831, 5.669, 22.199], [3.135, 4.127, 17.046], [2.748, 0.281, 15.194], [3.978, 5.285, 15.527], [10.079, 5.671, 22.215], [6.08, 5.67, 20.614], [6.122, 0.418, 22.58], [0.616, 2.271, 18.502], [1.962, 3.89, 18.92], [8.931, 7.422, 22.642], [7.6, 9.229, 16.929], [8.934, 0.428, 22.641], [2.115, 0.688, 18.949], [8.932, 3.92, 22.636], [4.829, 9.166, 22.205], [0.703, 8.859, 18.534], [0.83, 9.164, 20.63], [10.124, 0.348, 15.17], [8.456, 3.894, 17.279], [1.725, 5.567, 16.886], [0.874, 3.922, 22.579], [5.07, 7.657, 17.78], [1.675, 7.934, 14.383], [9.896, 3.927, 18.843], [3.358, 9.168, 20.817], [7.263, 0.443, 19.025], [1.259, 4.235, 14.293], [1.108, 9.447, 15.388], [8.61, 2.172, 20.817], [0.874, 0.421, 22.58], [7.496, 7.421, 21.108], [9.682, 5.554, 16.947], [3.682, 7.419, 22.632], [10.081, 9.17, 22.217], [5.816, 5.954, 18.524], [8.609, 9.173, 20.83], [3.354, 5.669, 20.816], [8.922, 0.465, 16.808], [0.837, 2.17, 20.624], [4.478, 2.356, 17.089], [8.08, 3.924, 15.246], [0.828, 5.674, 20.628], [3.361, 2.168, 20.823], [6.123, 3.926, 22.58], [6.017, 2.0, 18.422], [3.683, 0.417, 22.636], [6.229, 9.175, 18.484], [7.302, 1.857, 16.88], [1.915, 2.36, 16.81], [7.335, 7.465, 18.988], [7.497, 0.422, 21.113], [1.916, 7.34, 19.045], [8.608, 5.672, 20.827], [6.122, 7.416, 22.576], [8.492, 7.277, 17.09], [7.494, 3.922, 21.108], [3.142, 0.693, 17.209], [4.829, 2.169, 22.212], [10.139, 0.218, 18.327], [6.083, 2.176, 20.629], [8.254, 6.613, 14.988], [0.873, 7.421, 22.589], [6.083, 9.165, 20.623], [2.245, 3.919, 21.107], [2.246, 0.418, 21.109], [0.35, 6.08, 14.857], [9.858, 7.362, 18.695], [2.12, 9.32, 17.121], [6.135, 1.852, 14.469], [1.509, 2.19, 14.277], [5.875, 8.545, 13.3], [4.33, 7.856, 15.06], [7.146, 5.66, 17.128], [10.215, 8.447, 16.498]]}, "run_times": ["melt and quench of 2 cells with the learned potential PET-MAD, 64 runs (153 atoms): 1,863 to 4,908 s each on 4 vCPUs (AMD EPYC, Intel Xeon).", "r²SCAN relaxation, 128 runs (153 atoms): 119 to 816 s each on 16 vCPUs (AMD EPYC, Intel Xeon).", "HSE06 single point, 4 runs (153 atoms): 329 to 444 s each on 16 vCPUs (AMD EPYC)."]}